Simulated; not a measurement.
{"formula": "Ba2CaV2O8", "space_group": "R-3m", "property": "lattice thermal conductivity", "of": {"temperature_K": 300}, "method": {"name": "harmonic phonons by finite displacements in r²SCAN", "program": "Our DFT code for the forces and phonopy 4.13 for the interpolation, with our own scripts for the force constants and sums", "known_error": "In our tests of r²SCAN, 11 of 136 crystals with a measured structure had an imaginary mode, and in 7 crystals whose lowest mode was at 20i to 73i cm⁻¹, VASP's lay within 9 cm⁻¹ of it."}, "notes": ["Wavevectors q are in the reciprocal axes of the conventional cell.", "The remaining notes are on the crystal's structure and ground state.", "In our tests on thirteen oxides of pentavalent V, the gap in r²SCAN was from 13% narrower than the measured one to 30% wider, and more often wider."], "caution": "Some of these results are doubtful; see the notes after them.", "structure": {"cell": {"a": 5.711, "c": 20.779}, "sites": [["Ba", "6c", 0, 0, 0.2014], ["Ca", "3a", 0, 0, 0], ["V", "6c", 0, 0, 0.4006], ["O", "6c", 0, 0, 0.3203], ["O", "18h", 0.1685, 0.8315, 0.0939]], "relaxed_in": "r²SCAN", "starting_structure": "a calculated one from the Open Quantum Materials Database"}, "values": {"conductivity_W_per_m_K": null}, "ground_state": {"method": "r²SCAN", "program": "our DFT code", "energy_above_hull_meV_per_atom": 54, "magnetic_order": "none"}, "notes_on_the_results": {"notes": ["No conductivity was calculated, since the Boltzmann equation needs every phonon to be real.", "There are imaginary modes at 4 of the 4 wavevectors that were calculated. The lowest calculated mode is 84i cm⁻¹ at q = (0, 0, 3/2). It has 72% of its kinetic energy on O and 26% on Ca, and moves the atoms mostly perpendicular to c. O moves furthest. So the crystal would distort at 0 K, unless zero-point motion prevents it. Heat can make such a structure stable, which harmonic phonons can't show."]}, "run_times": {"this_property": ["Our DFT code, r²SCAN single point, 13 runs (13 atoms, 4×4×4 k-mesh): 9 to 20 s each on 4 vCPUs, summing to 3.5 min.", "Our DFT code, r²SCAN single point, 32 runs (26 atoms, 32 k-points): 5 to 24 s each on 16 vCPUs, summing to 4.3 min.", "Our DFT code, r²SCAN DFPT permittivity and Born charges with their ground state (13 atoms, 4×4×4 k-mesh, further k-points of its own for the field's response): 6 s on 16 vCPUs (AMD EPYC).", "phonopy, phonon spectrum and thermal properties from given force constants (13 atoms): 4 s on 4 vCPUs (AMD EPYC).", "phonopy, phonon density of states from given force constants (13 atoms): 2 s on 4 vCPUs (AMD EPYC).", "Together these used 86 vCPU-minutes."]}}